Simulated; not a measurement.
{"formula": "SnCO3", "space_group": "Pnma", "property": "electric field gradients and quadrupole couplings", "method": {"name": "r²SCAN", "program": "dft", "known_error": "In our tests on 74 crystals, 83 quadrupole couplings of various elements lay typically 10% from the measured ones, and within 25% four times in five, though small ones can be far off."}, "notes": ["The gradients are for atoms at rest. Vzz is the tensor's principal value of largest size. A coupling is the size of eQVzz/h, for the isotope's tabulated quadrupole moment Q (Stone, IAEA, INDC(NDS)-0833, 2021). A site's number counts its element's sites in the structure's order.", "Spin–orbit coupling is left out, which can move the gradients at and beside Sn. In our tests it moved some heavy elements' by next to nothing, and Bi's in Bi₂Se₃ by over half.", "The remaining notes are on the crystal's structure and ground state.", "The gap in r²SCAN is typically 20 to 30% too narrow, by our tests."], "caution": "The crystal's structure or ground state is in some doubt; see the notes after the results.", "values": {"sites": {"Sn": {"Vzz_1e21_V_per_m2": -13.3, "asymmetry": 0.41}, "C": {"Vzz_1e21_V_per_m2": 2.7, "asymmetry": 0.59}, "O1": {"Vzz_1e21_V_per_m2": -11.6, "asymmetry": 0.73, "Vzz_axis": "along b", "isotope": "17O", "quadrupole_coupling_size_MHz": 7.21, "highest_NQR_line_MHz": 1.99}, "O2": {"Vzz_1e21_V_per_m2": 11.5, "asymmetry": 0.63, "Vzz_axis": "towards a neighbouring C", "isotope": "17O", "quadrupole_coupling_size_MHz": 7.13, "highest_NQR_line_MHz": 2.01}}}, "structure": {"cell": {"a": 5.628, "b": 5.173, "c": 9.712}, "sites": [["Sn", "4c", 0.1442, 0.25, 0.1176], ["C", "4c", 0.1858, 0.25, 0.8316], ["O", "4c", 0.2079, 0.25, 0.7049], ["O", "8d", 0.174, 0.0381, 0.9068]], "relaxed_in": "r²SCAN", "starting_structure": "a calculated one from the Alexandria database"}, "ground_state": {"method": "r²SCAN", "program": "dft", "energy_above_hull_meV_per_atom": 194, "magnetic_order": "none"}, "notes_on_the_results": {"notes": ["By Löwdin's projections, O1's p orbital along the axis of Vzz holds 1.78 electrons, and the two across it 1.52 each on average; O2's p orbital along the axis of Vzz holds 1.42 electrons, and the two across it 1.72 each on average. These counts move charge from anions to cations, so they compare only between sites with like neighbours, and to about 0.03 electron. In our tests such counts followed large changes of a gradient, but not always those of about 10%.", "The remaining notes are on the crystal's structure and ground state.", "The crystal's relaxation moved far from the starting structure.", "Another structure of this formula, one built by analogy with a form of PbCO₃, in space group Pnma too but with its atoms arranged differently, lies 37 meV per atom below the crystal."]}, "run_times": {"this_property": ["r²SCAN single point with electric field gradients (20 atoms, 144 k-points): 26 s on 4 vCPUs (Intel Xeon).", "r²SCAN single point (20 atoms, 144 k-points): 30 s on 4 vCPUs (Intel Xeon).", "Together these used 3.7 vCPU-minutes."]}}